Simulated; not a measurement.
{"material": "amorphous SiO₂/largely crystalline HfO₂ with an oxide layer of 50% Dy and 50% V", "family": "dipole layers between amorphous silica and largely crystalline hafnia", "design": {"dopant": "Dy", "codopant": "V", "share": 50}, "added_cations_1e14_per_cm2": {"Dy": 3.63, "V": 3.63}, "method": "Learned potentials made this structure. NEP89 quenched the two films, and PET-MAD relaxed them, and then, with every mass set to 25 u, melted the middle of the stack at 5000 K, held it at 3200 K for 4.5 ps, cooled it to 1400 K in 9 ps and then to 100 K, and relaxed it. r²SCAN in our DFT code at 500 eV (PAW, Γ point, dipole correction) then relaxed it for up to 12 steps, towards 0.12 eV/Å. Atoms tagged 0 stayed where the potentials put them, and those tagged 2 moved as one body. The undoped stacks' and crystalline oxides' values were calculated beforehand in our DFT code, with the same PAW files. A threshold shift is the vacuum step of a blank, which is the same stack with a layer of HfO₂, less this stack's. The learned potential is poor for open 4f shells, so it melted Y in place of Dy, and only the DFT relaxation tells the two apart. There Dy is trivalent, with its 4f electrons held in the core, so their levels are left out of the gap.", "check_against_measurements": "This method missed its check: for six elements, differences between mean shifts were 0.32 V off, where 0.25 was allowed and predicting no change gives 0.44. That supports a large change's direction, and not its size. The other quantities are unchecked. Measured with Dy alone, in other stacks: about −0.25 V from a 1 nm cap, of which an unknown share reached the interface (Van Elshocht et al., Journal of Vacuum Science and Technology B 27, 209, 2009). No measured shift was compared for V.", "limits": "There is no silicon channel, gate metal or fixed charge, and the layer was put at the interface by hand. The potentials have no explicit long-range electrostatics. PET-MAD's energies favour large dipoles more than r²SCAN's do, so it probably exaggerates differences between layers. The slab's free faces can set its gap. The melt's height is fixed by an assumed volume for each oxide, which the added thickness mostly repeats.", "note": "This is one small glass. Its step scatters from glass to glass by 0.6 to 1.2 V, depending on the layer, so only the mean of many is a prediction. A state's shares are as our DFT code divides it among the atoms, and another division would give other shares.", "caution": "Some of these results are doubtful; see the notes after them.", "zero_of_the_shifts": "The blank only adds HfO₂ to HfO₂, which should shift nothing, yet its vacuum step lies 0.26 ± 0.05 V from that of the stack with no layer, for an unknown cause. So the zero of these shifts is unsure by about that much, and those from the blank were mostly more negative than the measured ones.", "threshold_shift_of_all_cells_V": {"mean": -0.297, "standard_error": 0.083, "cells": 126, "mean_from_the_stack_with_no_layer": -0.037}, "r2SCAN": {"vacuum_step_hafnia_less_silica_eV": 0.386, "slab_gap_eV": 0.414, "highest_filled_state_shares": {"O": 0.96, "Si": 0.0, "Hf": 0.04, "V": 0.0, "Dy": 0.0}, "lowest_empty_state_shares": {"O": 0.26, "Si": 0.01, "Hf": 0.0, "V": 0.72, "Dy": 0.01}, "threshold_shift_V": -2.292, "largest_force_left_eV_per_angstrom": 0.096, "dopants": {"Dy": {"effective_coordination_number": 5.54, "oxygen_bond_angstrom": 2.272, "share_of_its_oxygens_on_Si": 0.7, "share_of_its_oxygens_on_Hf": 0.35}, "V": {"effective_coordination_number": 4.04, "oxygen_bond_angstrom": 1.744, "share_of_its_oxygens_on_Si": 0.31, "share_of_its_oxygens_on_Hf": 0.62}}, "Si_O_Si_bridges": 39, "oxygens_on_one_Si": 18, "O_O_bonds": 0}, "structure_from_the_learned_potentials": {"cell_angstrom": [10.5, 10.5, 30.0], "elements": "O O O O O Si O Si O O O O Si O Si O Si O Si O O O O Si O Si Si Si O Si O O O Si O Si Si O Si Si O O Si O O Si O Si O O O O O O O Si Si O O O O Si O O O O O O Si O O Si O Hf O O O O Hf Hf O O Hf O O Hf O O Hf O Hf O O O O O Hf O Hf O O O O O O O Hf O O O Hf Hf Hf O O Hf O Hf Hf O O O Hf Hf Hf O O O O O O Hf Hf Hf O O Hf O O O O O O Hf O O O O O O O O O V O Dy O V Dy V O O O O O Dy V Dy", "tags": "000101110101011001100000000101101110000000101101110011000101111110111101122221211211221121212222121122221221211221121212221111222112111211111212111111111111111111111111", "positions_angstrom": [[1.98, 3.914, 8.111], [7.871, 2.614, 8.229], [5.545, 5.747, 6.733], [5.477, 8.28, 10.658], [4.013, 0.08, 6.153], [1.81, 1.541, 12.113], [4.105, 6.354, 9.446], [1.866, 4.285, 11.383], [9.98, 6.447, 5.351], [7.046, 4.175, 13.096], [4.756, 4.007, 8.501], [7.33, 0.264, 12.221], [0.583, 4.335, 8.841], [7.298, 9.809, 9.706], [3.328, 8.939, 15.062], [0.914, 9.46, 9.09], [7.845, 2.907, 6.614], [1.434, 6.584, 18.518], [2.319, 10.098, 9.58], [8.814, 4.104, 6.093], [8.344, 1.584, 5.778], [6.611, 7.559, 8.41], [1.002, 4.284, 5.697], [5.262, 9.753, 6.769], [1.362, 9.98, 6.577], [8.335, 0.04, 6.301], [10.143, 5.045, 6.192], [7.275, 0.881, 13.708], [5.351, 8.254, 6.145], [5.981, 3.519, 14.169], [3.415, 1.185, 18.924], [2.798, 0.661, 8.404], [8.007, 6.123, 11.588], [8.193, 10.367, 10.916], [3.663, 6.855, 11.936], [9.176, 7.733, 5.99], [5.084, 4.227, 6.931], [10.095, 8.07, 7.286], [2.203, 3.553, 6.523], [0.196, 9.522, 7.642], [6.27, 3.27, 6.363], [4.989, 9.603, 8.356], [4.128, 10.2, 19.083], [9.394, 0.018, 7.556], [8.949, 1.156, 10.328], [4.508, 4.826, 9.868], [2.123, 1.965, 6.218], [4.024, 7.535, 10.573], [9.197, 9.136, 11.403], [5.869, 4.823, 10.763], [6.756, 10.362, 6.64], [8.835, 9.25, 5.372], [1.912, 4.788, 12.924], [7.052, 10.338, 14.929], [10.26, 2.956, 9.013], [2.582, 0.539, 6.805], [6.294, 7.138, 6.863], [3.051, 8.738, 10.057], [7.734, 7.048, 6.182], [1.31, 10.47, 17.585], [8.208, 3.63, 10.691], [7.261, 4.648, 11.543], [5.993, 1.889, 13.792], [10.307, 7.219, 12.763], [2.014, 0.286, 11.036], [10.331, 5.324, 7.794], [3.357, 4.147, 10.755], [0.929, 5.061, 10.262], [8.789, 2.591, 9.574], [3.092, 1.946, 12.927], [3.7, 4.014, 6.115], [6.104, 8.824, 9.285], [6.189, 6.006, 16.997], [1.795, 7.412, 23.121], [5.292, 0.729, 24.649], [0.044, 1.042, 22.822], [5.291, 3.536, 24.587], [8.208, 6.778, 18.766], [8.795, 2.162, 23.116], [3.568, 7.186, 20.284], [4.209, 7.003, 18.195], [1.792, 0.729, 24.644], [7.17, 6.172, 20.518], [0.706, 0.859, 13.104], [5.296, 8.789, 24.595], [5.296, 7.413, 23.125], [2.65, 5.126, 15.881], [1.746, 7.246, 21.073], [3.545, 10.078, 24.22], [3.343, 5.235, 20.122], [0.046, 10.08, 24.218], [8.711, 1.669, 14.014], [3.544, 1.043, 22.829], [8.795, 5.977, 24.646], [5.29, 5.975, 24.649], [7.048, 8.821, 22.644], [1.378, 8.506, 17.837], [0.044, 6.295, 22.827], [9.716, 10.396, 18.444], [5.465, 7.15, 20.899], [1.793, 5.976, 24.642], [3.544, 6.296, 22.826], [1.791, 3.536, 24.581], [7.044, 6.297, 22.833], [6.439, 1.882, 18.252], [3.538, 3.566, 22.631], [0.042, 4.825, 24.211], [0.079, 8.84, 19.462], [0.044, 8.816, 22.641], [10.108, 4.935, 20.031], [10.421, 3.06, 20.378], [3.54, 4.826, 24.213], [5.293, 2.162, 23.12], [9.204, 0.551, 16.367], [8.302, 4.532, 17.268], [7.046, 10.079, 24.225], [6.817, 4.501, 19.645], [1.793, 2.161, 23.113], [6.848, 1.224, 20.155], [1.798, 8.787, 24.59], [8.793, 3.538, 24.585], [0.039, 3.567, 22.628], [8.536, 8.857, 15.606], [1.905, 1.82, 17.618], [0.011, 6.874, 20.207], [8.021, 10.382, 19.312], [7.042, 3.57, 22.634], [7.044, 1.047, 22.835], [8.796, 8.788, 24.598], [4.747, 9.628, 17.585], [10.462, 1.773, 18.775], [7.042, 4.827, 24.218], [3.554, 3.228, 20.298], [2.853, 5.194, 17.838], [10.07, 9.694, 14.448], [8.799, 0.73, 24.646], [6.327, 3.831, 17.823], [1.8, 2.47, 20.971], [5.236, 2.366, 20.932], [2.348, 8.312, 16.169], [8.673, 2.168, 20.912], [3.553, 8.82, 22.639], [4.637, 7.823, 15.378], [8.796, 7.415, 23.126], [7.956, 8.051, 13.649], [3.011, 9.018, 19.343], [6.905, 8.43, 16.911], [1.175, 2.803, 11.347], [0.771, 2.013, 15.605], [8.732, 6.826, 15.814], [3.918, 10.38, 15.059], [1.856, 3.608, 18.58], [9.916, 8.756, 17.066], [7.95, 6.146, 17.17], [6.262, 3.302, 15.769], [3.352, 6.187, 13.892], [3.41, 2.172, 16.339], [8.764, 7.541, 12.306], [0.88, 9.225, 12.646], [5.298, 7.874, 17.028], [4.576, 4.279, 14.003], [8.764, 7.213, 21.094], [2.611, 8.467, 13.692], [4.411, 3.929, 18.291], [5.358, 10.291, 20.085], [2.614, 3.171, 14.6], [10.046, 0.966, 14.934], [5.325, 1.017, 16.19]]}, "structure_after_r2SCAN": {"cell_angstrom": [10.5, 10.5, 30.0], "elements": "O O O O O Si O Si O O O O Si O Si O Si O Si O O O O Si O Si Si Si O Si O O O Si O Si Si O Si Si O O Si O O Si O Si O O O O O O O Si Si O O O O Si O O O O O O Si O O Si O Hf O O O O Hf Hf O O Hf O O Hf O O Hf O Hf O O O O O Hf O Hf O O O O O O O Hf O O O Hf Hf Hf O O Hf O Hf Hf O O O Hf Hf Hf O O O O O O Hf Hf Hf O O Hf O O O O O O Hf O O O O O O O O O V O Dy O V Dy V O O O O O Dy V Dy", "tags": "000101110101011001100000000101101110000000101101110011000101111110111101122221211211221121212222121122221221211221121212221111222112111211111212111111111111111111111111", "positions_angstrom": [[1.98, 3.914, 8.111], [7.871, 2.614, 8.229], [5.545, 5.747, 6.733], [5.493, 8.306, 10.651], [4.013, 0.08, 6.153], [1.816, 1.6, 12.05], [4.124, 6.397, 9.394], [1.849, 4.341, 11.339], [9.98, 6.447, 5.351], [7.017, 4.305, 13.056], [4.756, 4.007, 8.501], [7.27, 0.273, 12.125], [0.583, 4.335, 8.841], [7.303, 9.836, 9.624], [3.265, 9.044, 14.857], [0.914, 9.46, 9.09], [7.845, 2.907, 6.614], [1.356, 6.692, 18.341], [2.32, 10.103, 9.577], [8.814, 4.104, 6.093], [8.344, 1.584, 5.778], [6.611, 7.559, 8.41], [1.002, 4.284, 5.697], [5.262, 9.753, 6.769], [1.362, 9.98, 6.577], [8.335, 0.04, 6.301], [10.143, 5.045, 6.192], [7.201, 0.971, 13.579], [5.351, 8.254, 6.145], [5.906, 3.604, 14.053], [3.333, 1.258, 18.732], [2.798, 0.661, 8.404], [8.036, 6.148, 11.468], [8.174, 10.384, 10.853], [3.704, 6.814, 11.883], [9.176, 7.733, 5.99], [5.084, 4.227, 6.931], [10.095, 8.07, 7.286], [2.203, 3.553, 6.523], [0.196, 9.522, 7.642], [6.27, 3.27, 6.363], [4.989, 9.603, 8.356], [4.043, 10.28, 18.904], [9.394, 0.018, 7.556], [8.96, 1.167, 10.305], [4.504, 4.869, 9.842], [2.123, 1.965, 6.218], [4.043, 7.553, 10.554], [9.18, 9.155, 11.317], [5.872, 4.858, 10.711], [6.756, 10.362, 6.64], [8.835, 9.25, 5.372], [1.846, 4.869, 12.86], [6.967, 10.455, 14.813], [10.26, 2.956, 9.013], [2.582, 0.539, 6.805], [6.294, 7.138, 6.863], [3.057, 8.76, 10.071], [7.734, 7.048, 6.182], [1.222, 10.554, 17.39], [8.192, 3.632, 10.685], [7.259, 4.698, 11.492], [5.946, 2.002, 13.593], [10.258, 7.288, 12.767], [1.983, 0.327, 10.998], [10.331, 5.324, 7.794], [3.336, 4.201, 10.712], [0.908, 5.116, 10.228], [8.788, 2.605, 9.573], [3.103, 2.042, 12.824], [3.7, 4.014, 6.115], [6.11, 8.831, 9.272], [6.03, 6.13, 16.761], [1.684, 7.615, 22.896], [5.181, 0.932, 24.424], [-0.067, 1.245, 22.598], [5.18, 3.739, 24.362], [8.042, 6.896, 18.549], [8.684, 2.364, 22.891], [3.464, 7.32, 20.109], [4.117, 7.127, 17.995], [1.681, 0.932, 24.419], [7.056, 6.318, 20.36], [0.714, 0.944, 13.058], [5.185, 8.992, 24.37], [5.184, 7.616, 22.9], [2.54, 5.188, 15.739], [1.65, 7.396, 20.869], [3.434, 10.28, 23.995], [3.248, 5.372, 19.919], [-0.065, 10.282, 23.994], [8.65, 1.752, 13.848], [3.433, 1.246, 22.604], [8.684, 6.179, 24.421], [5.178, 6.178, 24.424], [6.937, 9.024, 22.419], [1.281, 8.588, 17.616], [-0.067, 6.498, 22.602], [9.639, 10.496, 18.29], [5.369, 7.313, 20.682], [1.682, 6.178, 24.417], [3.433, 6.499, 22.601], [1.68, 3.739, 24.356], [6.932, 6.5, 22.608], [6.341, 1.969, 18.131], [3.426, 3.768, 22.406], [-0.07, 5.028, 23.986], [-0.005, 8.929, 19.253], [-0.067, 9.019, 22.416], [9.996, 5.073, 19.802], [10.32, 3.203, 20.175], [3.429, 5.029, 23.988], [5.182, 2.364, 22.895], [9.128, 0.64, 16.204], [8.161, 4.643, 17.065], [6.934, 10.282, 24.0], [6.704, 4.66, 19.461], [1.682, 2.364, 22.888], [6.754, 1.288, 20.047], [1.686, 8.99, 24.365], [8.682, 3.74, 24.36], [-0.072, 3.77, 22.403], [8.449, 8.943, 15.446], [1.813, 1.9, 17.476], [-0.083, 7.001, 20.046], [7.945, 10.495, 19.149], [6.931, 3.773, 22.409], [6.933, 1.249, 22.61], [8.685, 8.991, 24.373], [4.687, 9.702, 17.422], [10.39, 1.865, 18.598], [6.931, 5.029, 23.993], [3.456, 3.369, 20.13], [2.744, 5.283, 17.694], [9.974, 9.786, 14.288], [8.688, 0.933, 24.421], [6.234, 3.895, 17.702], [1.696, 2.615, 20.765], [5.142, 2.498, 20.721], [2.243, 8.406, 15.924], [8.568, 2.327, 20.695], [3.442, 9.022, 22.414], [4.558, 7.92, 15.191], [8.684, 7.618, 22.901], [7.844, 8.11, 13.498], [2.909, 9.114, 19.138], [6.822, 8.517, 16.735], [1.161, 2.856, 11.29], [0.663, 2.142, 15.474], [8.645, 6.919, 15.629], [3.872, 10.474, 14.877], [1.755, 3.71, 18.415], [9.832, 8.845, 16.877], [7.811, 6.259, 16.972], [6.164, 3.34, 15.644], [3.27, 6.263, 13.856], [3.324, 2.234, 16.189], [8.735, 7.569, 12.227], [0.797, 9.307, 12.545], [5.224, 7.924, 16.835], [4.5, 4.363, 13.9], [8.65, 7.381, 20.864], [2.584, 8.56, 13.471], [4.315, 4.029, 18.116], [5.256, 10.37, 19.925], [2.513, 3.254, 14.496], [9.98, 1.066, 14.786], [5.233, 1.105, 16.089]]}, "notes_on_the_results": {"known_limit": "Where our DFT code holds a lanthanide's 4f shell in the core, it uses pslibrary's PAW files with an added f projector. That projector was set by agreement with VASP, so a repeat in VASP isn't wholly independent. "}, "run_times": ["melt and quench of 2 cells with the learned potential PET-MAD, 64 runs (168 atoms): 2,543 to 5,725 s each on 4 vCPUs (AMD EPYC, Intel Xeon).", "r²SCAN relaxation in our DFT code, 128 runs (168 atoms): 115 to 1,198 s each on 16 vCPUs (AMD EPYC, Intel Xeon).", "HSE06 single point in our DFT code, 4 runs (168 atoms): 693 to 1,513 s each on 16 vCPUs (AMD EPYC, Intel Xeon)."]}